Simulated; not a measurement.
{"formula": "ScBr2Cl", "space_group": "C2/m", "property": "effective masses", "method": {"name": "r²SCAN+rVV10 without spin–orbit coupling or phonons, as the bare bands' conductivity masses, averaged over each edge's carriers at 300 K", "program": "The DFT code and BoltzTraP2 26.3.1", "known_error": "In our tests against HSE06 with spin–orbit coupling, r²SCAN's mean masses were 8% off for the electrons of 12 semiconductors and 13% off for the holes of nine, which were mostly too light."}, "notes": ["The layers lie in the ab plane.", "A carrier's mass is the harmonic mean over directions.", "The distance to the next band is the least at one k-point, among the states within 0.1 eV of the edge.", "Coordinates of k are in the reciprocal axes of the conventional cell.", "The remaining notes are on the crystal's structure and ground state.", "The gap of a halide in r²SCAN+rVV10 is typically 25 to 35% too narrow, by our tests."], "values": {"electron_mass_mₑ": 2.6, "electron_masses_by_direction_mₑ": {"along b": 2.0, "at 3° from a": 2.6, "at 3° from the normal to the ab plane": 4.1}, "electron_mass_within_layers_mₑ": 2.2, "electron_density_of_states_mass_mₑ": 3.8, "effective_density_of_conduction_states_at_300_K_per_cm3": 1.8e+20, "conduction_bottom_at": "zone-boundary point k = (0, 1, 0)", "distance_to_the_next_conduction_band_eV": 0.0, "hole_mass_mₑ": 1.3, "hole_masses_by_direction_mₑ": {"at 7° from [101]": 0.73, "at 8° from [10−1]": 2.2, "along b": 2.3}, "hole_mass_within_layers_mₑ": 1.5, "hole_density_of_states_mass_mₑ": 1.4, "effective_density_of_valence_states_at_300_K_per_cm3": 4.2e+19, "valence_top_at": "zone-boundary point k = (0, 1, 0)", "distance_to_the_next_valence_band_eV": 0.28}, "structure": {"cell": {"a": 6.648, "b": 11.205, "c": 6.599, "beta": 109.04}, "sites": [["Sc", "4g", 0, 0.1641, 0], ["Br", "8j", 0.2464, 0.1732, 0.7567], ["Cl", "4i", 0.2103, 0, 0.2276]], "relaxed_in": "r²SCAN+rVV10", "starting_structure": "a calculated one, made by putting other elements into a structure from the Materials Project or the Crystallography Open Database and relaxing it with the learned potential PET-OMat"}, "ground_state": {"method": "r²SCAN+rVV10", "program": "dft", "energy_above_hull_meV_per_atom": 6, "magnetic_order": "none"}, "run_times": {"this_property": ["r²SCAN+rVV10 single point with band energies, 5 runs (8 atoms, 36 k-points): from 4 s (bands at 75 k-points) to 7 s (bands at 258 k-points) on 16 vCPUs (AMD EPYC), summing to 30 s.", "BoltzTraP2, band interpolation and Boltzmann transport (8 atoms, 8 bands, 586 irreducible k-points): 15 s on 4 vCPUs (Intel Xeon).", "Together these used 9.0 vCPU-minutes."]}}